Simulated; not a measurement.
{"material": "amorphous SiO₂/largely crystalline HfO₂ with an oxide layer of 75% Th and 25% Sr", "family": "dipole layers between amorphous silica and largely crystalline hafnia", "design": {"dopant": "Sr", "codopant": "Th", "share": 75}, "added_cations_1e14_per_cm2": {"Sr": 1.81, "Th": 5.44}, "method": "Learned potentials made this structure. NEP89 quenched the two films, and PET-MAD relaxed them, and then, with every mass set to 25 u, melted the middle of the stack at 5000 K, held it at 3200 K for 4.5 ps, cooled it to 1400 K in 9 ps and then to 100 K, and relaxed it. r²SCAN at 500 eV (PAW, Γ point, dipole correction) then relaxed it for up to 12 steps, towards 0.12 eV/Å. Atoms tagged 0 stayed where the potentials put them, and those tagged 2 moved as one body. The undoped stacks' and crystalline oxides' values were calculated beforehand in the DFT code, with the same PAW files. A threshold shift is the vacuum step of a blank, which is the same stack with a layer of HfO₂, less this stack's.", "check_against_measurements": "This method missed its check: for six elements, differences between mean shifts were 0.32 V off, where 0.25 was allowed and predicting no change gives 0.44. That supports a large change's direction, and not its size. The other quantities are unchecked. Measured with Sr alone, in other stacks: the most negative of five caps of unknown dose (Kirsch et al., Applied Physics Letters, 2008), whose shifts were 0.25 to 0.6 V in size (Sivasubramani et al., VLSI Symposium 2007). No measured shift was compared for Th.", "limits": "There is no silicon channel, gate metal or fixed charge, and the layer was put at the interface by hand. The potentials have no explicit long-range electrostatics. PET-MAD's energies favour large dipoles more than r²SCAN's do, so it probably exaggerates differences between layers. The slab's free faces can set its gap. The melt's height is fixed by an assumed volume for each oxide, which the added thickness mostly repeats.", "note": "This is one small glass. Its step scatters from glass to glass by 0.6 to 1.2 V, depending on the layer, so only the mean of many is a prediction. A state's shares are as the DFT code divides it among the atoms, and another division would give other shares.", "zero_of_the_shifts": "The blank only adds HfO₂ to HfO₂, which should shift nothing, yet its vacuum step lies 0.26 ± 0.05 V from that of the stack with no layer, for an unknown cause. So the zero of these shifts is unsure by about that much, and those from the blank were mostly more negative than the measured ones.", "threshold_shift_of_all_cells_V": {"mean": -0.555, "standard_error": 0.072, "cells": 128, "mean_from_the_stack_with_no_layer": -0.291}, "r2SCAN": {"vacuum_step_hafnia_less_silica_eV": -0.522, "slab_gap_eV": 4.206, "highest_filled_state_shares": {"O": 0.95, "Si": 0.0, "Hf": 0.03, "Th": 0.02, "Sr": 0.0}, "lowest_empty_state_shares": {"O": 0.65, "Si": 0.28, "Hf": 0.0, "Th": 0.01, "Sr": 0.06}, "threshold_shift_V": -0.453, "largest_force_left_eV_per_angstrom": 0.255, "dopants": {"Sr": {"effective_coordination_number": 4.86, "oxygen_bond_angstrom": 2.52, "share_of_its_oxygens_on_Si": 0.45, "share_of_its_oxygens_on_Hf": 0.55}, "Th": {"effective_coordination_number": 5.8, "oxygen_bond_angstrom": 2.352, "share_of_its_oxygens_on_Si": 0.39, "share_of_its_oxygens_on_Hf": 0.57}}, "Si_O_Si_bridges": 41, "oxygens_on_one_Si": 14, "O_O_bonds": 0}, "structure_from_the_learned_potentials": {"cell_angstrom": [10.5, 10.5, 30.0], "elements": "O O O O O O Si O Si Si Si O O O O O Si Si Si O O O O O O Si Si Si O O O Si O O O O Si O O O O Si O O O O Si Si O O Si Si O O Si O O O O O Si Si Si Si O O O Si O O O Si O O Hf O O Hf O Hf O O O Hf O Hf O O O O Hf O Hf Hf Hf Hf O O O O O O Hf O O O Hf O Hf O O O O Hf O O Hf Hf O O O Hf O O Hf O Hf O O O Hf Hf O O O Hf Hf O O O O Hf O O O O Th Th Th O Sr O O O Sr O O O O O Th Th O Th O O", "tags": "1011100110110100010100100110001000010111100100001000111100111110010101012111221222212211122121112112112221111211222212122112211221112212211122211111111111111111111111", "positions_angstrom": [[8.106, 2.462, 10.276], [5.072, 6.774, 6.65], [5.728, 5.523, 9.87], [2.014, 6.528, 16.511], [1.932, 8.306, 11.844], [7.881, 7.636, 6.312], [1.552, 8.604, 6.655], [5.877, 7.658, 11.286], [4.172, 5.128, 9.931], [4.148, 9.952, 6.487], [7.35, 1.46, 11.36], [3.277, 6.116, 10.893], [2.979, 3.093, 6.557], [3.65, 2.248, 12.74], [3.766, 5.393, 8.379], [9.77, 1.144, 8.744], [4.413, 2.364, 6.788], [6.183, 7.472, 12.907], [8.202, 1.289, 9.148], [3.975, 3.63, 10.495], [1.189, 4.68, 8.139], [5.832, 3.13, 6.48], [1.516, 0.191, 12.84], [2.469, 7.542, 7.519], [9.342, 5.638, 5.591], [1.867, 6.832, 11.182], [1.158, 0.137, 14.486], [9.357, 4.074, 6.038], [6.7, 7.83, 8.504], [0.802, 9.751, 7.518], [1.023, 6.906, 9.797], [0.252, 5.694, 9.0], [4.373, 0.968, 5.94], [9.897, 6.681, 7.999], [2.63, 5.498, 6.056], [8.107, 6.628, 10.353], [3.447, 0.871, 8.941], [7.892, 4.207, 14.918], [0.705, 9.971, 10.201], [4.901, 1.214, 16.529], [9.176, 4.743, 12.698], [7.42, 2.819, 6.76], [1.883, 1.278, 8.758], [2.826, 5.44, 14.14], [0.444, 3.66, 5.95], [4.423, 2.023, 8.377], [1.805, 4.212, 6.682], [0.62, 0.262, 8.758], [7.112, 6.16, 13.12], [3.784, 10.035, 8.08], [9.432, 7.019, 6.459], [6.34, 7.835, 6.926], [0.835, 3.369, 12.039], [10.116, 4.782, 10.152], [6.604, 6.875, 10.011], [0.881, 5.983, 12.196], [8.34, 2.939, 5.352], [7.462, 1.465, 7.693], [4.884, 7.008, 13.837], [3.74, 0.893, 10.516], [4.294, 2.23, 11.297], [8.279, 5.378, 13.872], [4.414, 5.571, 14.499], [3.541, 6.37, 7.105], [8.438, 3.956, 7.436], [7.553, 0.173, 10.166], [2.795, 9.296, 5.782], [10.44, 4.642, 11.735], [5.598, 9.187, 6.362], [9.886, 9.184, 12.276], [0.24, 7.899, 5.916], [0.875, 9.589, 11.833], [7.819, 3.133, 22.63], [9.0, 5.112, 17.3], [2.63, 6.4, 20.475], [8.766, 6.87, 18.981], [7.818, 10.134, 22.63], [3.98, 1.38, 23.127], [9.276, 2.959, 18.888], [1.315, 6.629, 24.222], [7.862, 1.382, 24.587], [10.347, 6.631, 22.828], [10.346, 3.13, 22.83], [10.145, 5.116, 19.15], [2.609, 4.879, 24.598], [1.315, 3.129, 24.223], [9.085, 8.416, 20.993], [3.483, 0.01, 18.549], [3.888, 1.411, 21.038], [7.862, 4.881, 24.585], [6.569, 3.128, 24.217], [3.384, 8.329, 20.856], [9.232, 4.88, 23.114], [2.756, 3.131, 20.491], [2.63, 4.764, 17.216], [7.731, 10.153, 20.554], [0.169, 1.379, 24.643], [1.336, 4.604, 20.357], [8.99, 1.34, 20.984], [5.423, 1.378, 24.648], [1.417, 1.605, 20.441], [0.781, 1.48, 17.534], [1.315, 10.128, 24.223], [0.168, 4.88, 24.644], [2.569, 6.633, 22.641], [6.358, 5.372, 19.973], [5.54, 5.562, 18.107], [8.907, 4.952, 20.843], [2.973, 1.42, 17.173], [10.345, 10.129, 22.831], [10.18, 7.914, 17.116], [7.861, 1.563, 15.825], [5.093, 10.129, 22.835], [6.569, 6.628, 24.216], [2.61, 1.382, 24.599], [5.422, 8.378, 24.648], [8.416, 7.069, 16.763], [9.232, 1.38, 23.115], [0.836, 4.248, 17.751], [2.567, 3.134, 22.639], [7.82, 6.633, 22.63], [7.553, 6.872, 20.574], [4.616, 5.425, 16.183], [2.61, 8.382, 24.596], [3.982, 8.379, 23.125], [6.559, 8.549, 20.158], [10.184, 8.422, 19.04], [5.422, 4.879, 24.648], [7.861, 8.381, 24.584], [0.017, 1.316, 14.661], [2.791, 10.275, 20.397], [10.377, 1.182, 19.293], [0.168, 8.378, 24.645], [5.093, 3.129, 22.835], [3.01, 3.206, 15.985], [6.569, 10.128, 24.217], [9.233, 8.379, 23.114], [0.873, 6.866, 19.548], [3.254, 3.07, 18.529], [6.608, 1.068, 19.715], [5.094, 6.628, 22.833], [3.98, 4.879, 23.126], [2.567, 10.135, 22.64], [3.822, 4.839, 21.073], [9.051, 6.548, 14.796], [3.617, 5.913, 18.702], [7.365, 3.113, 20.139], [6.015, 2.901, 15.652], [9.673, 3.09, 16.324], [7.955, 1.102, 12.764], [9.021, 8.615, 10.051], [6.886, 8.822, 13.411], [5.147, 4.227, 14.02], [2.435, 0.669, 15.294], [6.029, 9.876, 17.666], [6.348, 3.747, 17.818], [8.951, 10.139, 18.906], [0.972, 9.805, 19.634], [5.868, 2.004, 11.474], [0.462, 4.408, 14.977], [8.52, 10.072, 14.337], [0.933, 6.78, 14.799], [6.521, 7.114, 17.523], [2.025, 3.065, 13.886], [7.848, 8.96, 16.1], [0.55, 9.174, 14.779]]}, "structure_after_r2SCAN": {"cell_angstrom": [10.5, 10.5, 30.0], "elements": "O O O O O O Si O Si Si Si O O O O O Si Si Si O O O O O O Si Si Si O O O Si O O O O Si O O O O Si O O O O Si Si O O Si Si O O Si O O O O O Si Si Si Si O O O Si O O O Si O O Hf O O Hf O Hf O O O Hf O Hf O O O O Hf O Hf Hf Hf Hf O O O O O O Hf O O O Hf O Hf O O O O Hf O O Hf Hf O O O Hf O O Hf O Hf O O O Hf Hf O O O Hf Hf O O O O Hf O O O O Th Th Th O Sr O O O Sr O O O O O Th Th O Th O O", "tags": "1011100110110100010100100110001000010111100100001000111100111110010101012111221222212211122121112112112221111211222212122112211221112212211122211111111111111111111111", "positions_angstrom": [[8.098, 2.519, 10.204], [5.072, 6.774, 6.65], [5.733, 5.512, 9.888], [2.164, 6.676, 16.435], [1.806, 8.172, 11.938], [7.881, 7.636, 6.312], [1.552, 8.604, 6.655], [5.89, 7.767, 11.169], [4.177, 5.118, 9.937], [4.148, 9.952, 6.487], [7.356, 1.556, 11.328], [3.312, 6.13, 10.896], [2.979, 3.093, 6.557], [3.657, 2.153, 12.769], [3.766, 5.393, 8.379], [9.77, 1.144, 8.744], [4.413, 2.364, 6.788], [6.253, 7.668, 12.783], [8.202, 1.289, 9.148], [3.909, 3.629, 10.535], [1.189, 4.68, 8.139], [5.832, 3.13, 6.48], [1.611, 0.139, 12.708], [2.469, 7.542, 7.519], [9.342, 5.638, 5.591], [1.854, 6.729, 11.207], [1.32, 0.347, 14.342], [9.357, 4.074, 6.038], [6.7, 7.83, 8.504], [0.802, 9.751, 7.518], [1.036, 6.864, 9.813], [0.252, 5.694, 9.0], [4.373, 0.968, 5.94], [9.897, 6.681, 7.999], [2.63, 5.498, 6.056], [8.119, 6.626, 10.298], [3.447, 0.871, 8.941], [7.854, 4.47, 14.829], [0.745, 9.895, 10.15], [5.052, 1.312, 16.259], [9.111, 4.736, 12.582], [7.42, 2.819, 6.76], [1.883, 1.278, 8.758], [2.908, 5.817, 13.997], [0.444, 3.66, 5.95], [4.423, 2.023, 8.377], [1.805, 4.212, 6.682], [0.62, 0.262, 8.758], [7.188, 6.357, 12.95], [3.784, 10.035, 8.08], [9.432, 7.019, 6.459], [6.34, 7.835, 6.926], [0.647, 3.173, 11.855], [10.009, 4.758, 10.048], [6.612, 6.871, 9.982], [0.951, 5.706, 12.108], [8.34, 2.939, 5.352], [7.462, 1.465, 7.693], [5.023, 7.227, 13.787], [3.754, 0.87, 10.507], [4.275, 2.2, 11.319], [8.317, 5.547, 13.719], [4.508, 5.762, 14.312], [3.541, 6.37, 7.105], [8.438, 3.956, 7.436], [7.545, 0.213, 10.186], [2.795, 9.296, 5.782], [10.341, 4.505, 11.603], [5.598, 9.187, 6.362], [9.851, 9.237, 12.197], [0.24, 7.899, 5.916], [0.866, 9.553, 11.794], [7.974, 3.224, 22.333], [9.169, 5.226, 17.096], [2.775, 6.492, 20.187], [8.888, 7.002, 18.705], [7.973, 10.225, 22.334], [4.135, 1.471, 22.831], [9.423, 3.024, 18.608], [1.47, 6.72, 23.926], [8.017, 1.473, 24.291], [10.502, 6.722, 22.532], [10.501, 3.221, 22.534], [10.315, 5.24, 18.919], [2.764, 4.97, 24.302], [1.47, 3.22, 23.926], [9.241, 8.501, 20.699], [3.634, 0.088, 18.283], [4.042, 1.514, 20.742], [8.017, 4.972, 24.289], [6.724, 3.219, 23.92], [3.543, 8.421, 20.567], [9.387, 4.971, 22.818], [2.906, 3.221, 20.195], [2.74, 4.818, 16.942], [7.893, 10.229, 20.254], [0.324, 1.47, 24.346], [1.488, 4.706, 20.11], [9.138, 1.417, 20.693], [5.577, 1.469, 24.352], [1.571, 1.689, 20.176], [0.927, 1.588, 17.277], [1.47, 10.219, 23.926], [0.323, 4.971, 24.348], [2.723, 6.724, 22.344], [6.518, 5.403, 19.728], [5.637, 5.537, 17.897], [9.058, 5.053, 20.56], [3.109, 1.458, 16.865], [10.5, 10.22, 22.535], [10.298, 7.958, 16.825], [8.071, 1.73, 15.543], [5.248, 10.22, 22.539], [6.724, 6.719, 23.92], [2.764, 1.473, 24.303], [5.577, 8.469, 24.351], [8.463, 7.134, 16.568], [9.387, 1.47, 22.819], [0.976, 4.321, 17.544], [2.722, 3.225, 22.343], [7.974, 6.724, 22.333], [7.676, 6.948, 20.291], [4.738, 5.438, 15.953], [2.765, 8.472, 24.3], [4.136, 8.47, 22.829], [6.7, 8.631, 19.891], [10.332, 8.523, 18.758], [5.577, 4.97, 24.351], [8.016, 8.472, 24.288], [0.577, 1.813, 14.454], [2.936, 10.37, 20.121], [10.54, 1.26, 19.019], [0.323, 8.469, 24.348], [5.248, 3.22, 22.539], [3.03, 3.236, 15.658], [6.724, 10.219, 23.921], [9.388, 8.47, 22.818], [1.005, 6.972, 19.296], [3.426, 3.193, 18.23], [6.746, 1.12, 19.451], [5.248, 6.719, 22.537], [4.135, 4.97, 22.83], [2.722, 10.226, 22.344], [3.978, 4.917, 20.782], [9.138, 6.715, 14.58], [3.737, 5.972, 18.446], [7.525, 3.17, 19.835], [6.107, 2.99, 15.343], [9.857, 3.236, 16.11], [8.002, 1.315, 12.729], [8.971, 8.645, 10.042], [6.939, 9.039, 13.219], [5.096, 4.396, 13.695], [2.627, 0.317, 15.264], [5.958, 9.847, 17.487], [6.477, 3.756, 17.548], [9.121, 10.221, 18.611], [1.132, 9.892, 19.34], [5.863, 2.069, 11.403], [0.609, 4.714, 14.841], [8.56, 10.195, 14.264], [0.995, 7.093, 14.822], [6.588, 7.099, 17.342], [2.133, 3.566, 13.532], [7.848, 9.011, 15.983], [0.336, 9.589, 14.706]]}, "run_times": ["melt and quench of 2 cells with the learned potential PET-MAD, 64 runs (166 atoms): 2,112 to 5,669 s each on 4 vCPUs (AMD EPYC, Intel Xeon).", "r²SCAN relaxation, 128 runs (166 atoms): 172 to 1,540 s each on 16 vCPUs (AMD EPYC, Intel Xeon).", "HSE06 single point, 4 runs (166 atoms): 456 to 964 s each on 16 vCPUs (AMD EPYC, Intel Xeon)."]}